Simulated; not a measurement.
{"formula": "PtRhSe4", "space_group": "C2/m", "property": "plasma frequency and Fermi velocity", "method": {"name": "r²SCAN+rVV10", "program": "The DFT code and BoltzTraP2 26.3.1", "known_error": "In our tests on 28 metals, its plasma frequencies missed the measured ones by 13% in the median and were mostly too high, most of all in the magnets Fe and FeSn, at 1.7 and 2.6 times the measured."}, "notes": ["BoltzTraP2 interpolated the bands from 1334 irreducible k-points. The sums over the Fermi surface are at 300 K, without spin–orbit coupling. The plasma frequency is Drude's, unscreened. All electrons are taken to have one mean free path λ, which isn't calculated. Correlations that make electrons heavier are left out."], "structure": {"cell": {"a": 11.93, "b": 3.702, "c": 6.433, "beta": 122.7}, "sites": [["Pt", "2a", 0, 0, 0], ["Rh", "2d", 0, 0.5, 0.5], ["Se", "4i", 0.1277, 0, 0.4644], ["Se", "4i", 0.3725, 0, 0.0427]], "relaxed_in": "r²SCAN+rVV10", "starting_structure": "a calculated one from the Alexandria database"}, "values": {"plasma_frequency_eV": 3.79, "rms_fermi_velocity_1e5_m_per_s": 6.75, "resistivity_times_mean_free_path_1e-16_ohm_m2": 24.2, "lowest_plasma_frequency_eV": 2.98, "highest_plasma_frequency_eV": 4.23, "resistivity_times_mean_free_path_along_best_axis_1e-16_ohm_m2": 19.0, "resistivity_times_mean_free_path_along_worst_axis_1e-16_ohm_m2": 37.9}, "ground_state": {"method": "r²SCAN+rVV10", "program": "dft", "energy_above_hull_meV_per_atom": 19, "magnetic_order": "none"}, "notes_on_the_results": {"notes": ["The plasma frequency is 4.23 eV along b, 4.06 at 14° from c and 2.98 at 14° from the normal to the bc plane, with a root mean square of 3.79. On their own k-mesh, these sums have 0.24 states per eV and atom at the Fermi level.", "The resistivity times λ is 19.0 × 10⁻¹⁶ Ω m² along b, 22.2 at 14° from c and 37.9 at 14° from the normal to the bc plane, with a harmonic mean of 24.2."]}, "run_times": {"this_property": ["r²SCAN+rVV10 single point with band energies, 5 runs (6 atoms, 384 k-points): from 10 s (bands at 180 k-points) to 18 s (bands at 1,334 k-points) on 16 vCPUs (AMD EPYC), summing to 63 s.", "BoltzTraP2, band interpolation and Boltzmann transport, 3 runs (6 atoms, 3 bands): from 6 s (180 irreducible k-points) to 11 s (1,334 irreducible k-points) on 4 vCPUs, summing to 23 s.", "Together these used 18 vCPU-minutes."]}}